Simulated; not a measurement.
{"formula": "Dy(OH)2Cl", "space_group": "P2_1/m", "property": "Seebeck coefficient against doping and temperature", "of": {"carriers": "electrons"}, "method": {"name": "Boltzmann equation at a constant relaxation time, on r²SCAN's bands with spin–orbit coupling and without rVV10", "program": "VASP 6.6.1 and BoltzTraP2 26.3.1", "known_error": "In our only tests with gaps over 1 eV in r²SCAN, on three oxides and TiCoSb, whose gaps reach 2.2 eV, it fell short of all 14 measured coefficients, typically by a third."}, "notes": ["The bands are VASP's, with its own PAW files, since our DFT code can't give spin–orbit coupling with the PAW files that we made to hold 4f in the core. So their gap without the coupling can differ from the ground state's.", "BoltzTraP2 interpolated the bands from 199 k-points that symmetry leaves distinct, and misses further points near the edges by about 1 meV.", "Each mass is that of one parabolic band with as many electrons and the same conductivity or Seebeck coefficient.", "The values without an axis are for grains of all orientations side by side. In so low a symmetry the axes are the conductivity's principal ones, which are found anew at each doping and temperature.", "While one sign of carrier conducts, the coefficient depends on how the relaxation time changes with energy, and not on its length. The second set of values has scattering in proportion to the density of states, which in doped crystals missed measurements by more, nearly always falling short, and sometimes had the wrong sign.", "The highest power factor is sought among the dopings of 10¹⁷ to 10²¹ per cm³ that give the coefficient the carriers' own sign, and leave the Fermi level within 0.5 eV of the gap.", "Doping only moves the Fermi level in the static crystal's bands, which is crude at 10²¹ per cm³. Phonon drag and polarons are left out, and whether the crystal can be so doped or so heated isn't calculated.", "The remaining notes are on the crystal's structure and ground state.", "Dy is calculated as trivalent, with its 4f electrons held in the core, so their moment and levels are left out. Its PAW file is pslibrary's, regenerated with an added f projector that was set by agreement with VASP.", "The gap in r²SCAN+rVV10 is usually too narrow, but the 4f levels that are left out, above all Pr's and Tb's, can really lie inside a wide gap, and make the real one narrower still."], "values": {"net_doping_per_cm3": [1e+18, 1e+19, 1e+20, 1e+21], "seebeck_coefficient_microvolt_per_K": {"300 K": [-493, -297, -125, -40], "600 K": [-590, -392, -205, -74], "900 K": [-650, -452, -260, -103]}, "seebeck_coefficient_with_scattering_by_density_of_states_microvolt_per_K": {"300 K": [-438, -245, -83, -11], "600 K": [-528, -332, -147, -31], "900 K": [-582, -385, -194, -51]}, "seebeck_coefficient_by_axis_microvolt_per_K": {"best conducting": {"300 K": [-496, -301, -129, -43], "600 K": [-596, -399, -212, -80], "900 K": [-657, -460, -267, -107]}, "second": {"300 K": [-491, -296, -123, -41], "600 K": [-587, -390, -203, -75], "900 K": [-648, -451, -259, -106]}, "third": {"300 K": [-488, -293, -119, -24], "600 K": [-576, -379, -190, -51], "900 K": [-628, -431, -237, -79]}}, "conductivity_over_relaxation_time_1e18_per_ohm_m_s": {"300 K": [0.029, 0.29, 2.7, 21], "600 K": [0.026, 0.26, 2.6, 21], "900 K": [0.024, 0.24, 2.4, 20]}, "conductivity_over_relaxation_time_by_axis_1e18_per_ohm_m_s": {"best conducting": {"300 K": [0.038, 0.38, 3.7, 33], "600 K": [0.037, 0.37, 3.6, 32], "900 K": [0.035, 0.35, 3.4, 31]}, "second": {"300 K": [0.032, 0.32, 3.0, 23], "600 K": [0.029, 0.29, 2.8, 22], "900 K": [0.026, 0.26, 2.5, 21]}, "third": {"300 K": [0.016, 0.16, 1.5, 8.5], "600 K": [0.014, 0.14, 1.3, 8.0], "900 K": [0.012, 0.12, 1.1, 7.4]}}, "fermi_level_above_the_conduction_band_bottom_eV": {"300 K": [-0.08, -0.02, 0.07, 0.29], "600 K": [-0.22, -0.1, 0.03, 0.28], "900 K": [-0.39, -0.21, -0.02, 0.26]}, "conductivity_mass_in_electron_masses": {"300 K": [0.98, 0.98, 1.0, 1.3], "600 K": [1.1, 1.1, 1.1, 1.4], "900 K": [1.2, 1.2, 1.2, 1.4]}, "seebeck_mass_in_electron_masses": {"300 K": [0.99, 1.0, 1.0, 1.3], "600 K": [1.1, 1.1, 1.1, 1.3], "900 K": [1.1, 1.1, 1.1, 1.2]}, "highest_power_factor_over_relaxation_time_1e10_W_per_m_K2_s": {"300 K": 4.3, "600 K": 12, "900 K": 22}, "doping_at_that_power_factor_per_cm3": {"300 K": 9e+19, "600 K": 4e+20, "900 K": 6e+20}, "seebeck_coefficient_at_that_power_factor_microvolt_per_K": {"300 K": -130, "600 K": -122, "900 K": -136}, "gap_of_these_bands_eV": 5.3}, "structure": {"cell": {"a": 6.092, "b": 3.624, "c": 6.592, "beta": 108.52}, "sites": [["Dy", "2e", 0.2074, 0.25, 0.3814], ["O", "2e", 0.0564, 0.25, 0.6623], ["O", "2e", 0.603, 0.25, 0.4116], ["H", "2e", 0.1633, 0.25, 0.8067], ["H", "2e", 0.6213, 0.25, 0.2711], ["Cl", "2e", 0.7361, 0.25, 0.9328]], "relaxed_in": "r²SCAN+rVV10", "starting_structure": "a measured one from the Crystallography Open Database"}, "ground_state": {"method": "r²SCAN+rVV10", "program": "our DFT code", "energy_above_hull_meV_per_atom": 0, "magnetic_order_without_4f_moments": "none"}, "notes_on_the_results": {"notes": ["The bands have a gap of 5.30 eV, against a gap of 5.34 eV without spin–orbit coupling. The 4f electrons of Dy are held in the core. That leaves out their moments, which would scatter the carriers, and their levels, which may lie in the gap and trap them.", "Within 0.3 eV of their bottom, the conduction bands have minima at Γ (one valley)."]}, "run_times": {"this_property": ["VASP, r²SCAN single point, 2 runs (12 atoms): 43 s (36 k-points, light settings) and 97 s (140 k-points) on 4 vCPUs.", "VASP, r²SCAN single point with band energies (12 atoms, 72 k-points, bands at 142 k-points): 5.5 min on 4 vCPUs (AMD EPYC).", "VASP, r²SCAN+SOC single point with band energies, 3 runs (12 atoms, 72 k-points): from 3.7 min (bands at 13 k-points) to 15 min (bands at 130 k-points) on 16 vCPUs, summing to 26 min.", "BoltzTraP2, band interpolation and Boltzmann transport (12 atoms, 8 bands, 199 irreducible k-points): 7 s on 4 vCPUs (Intel Xeon).", "BoltzTraP2, band interpolation and search for valleys (12 atoms, 8 bands, 199 irreducible k-points): 3 s on 4 vCPUs (Intel Xeon).", "Together these used 7.4 vCPU-hours."]}}